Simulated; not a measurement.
{"formula": "Zr7As2P2", "space_group": "Imm2", "property": "orbital make-up of the electronic states", "method": {"name": "r²SCAN, with Löwdin's projections of the states", "program": "our DFT code", "known_error": "In our tests on 61 crystals, our DFT code and VASP agreed within 0.05 eV on a centre and 1 point on a share nine times in ten, but another choice of orbitals often changes a share by 10 to 60% of itself, and typically moves a centre by 0.1 eV, or by 0.3 for an early metal's d and 0.7 for a metal's p."}, "notes": ["Our DFT code projects the states on free atoms' orbitals, made orthogonal by Löwdin's method, and our own script averages over energy, so counts and shares are approximate.", "A shell's centre is the mean energy of the middle 80% of its filled states, over all its element's atoms, and its marks are the means around their 10% and 90% points. Its count includes its share of the bonds, so a formally empty shell has one too.", "Energies are from the Fermi level, and states are counted down to −17 eV. A shell may have gaps between its marks, so its centre is a mean and needn't be a level. Weight in a distant band can pull a mark far out, and the centre too.", "Densities of states are of both spins, and are converged to about 5%, except beside narrow peaks and in dips. Those at the Fermi level are averaged over about 0.1 eV, so beside a steep edge they take in its tail.", "The rest of the states lies in shells that aren't named, such as most elements' outer s, or in no orbital, as between the atoms. Most metals' empty p shells aren't projected on, so their neighbours' counts and shares take in part of that weight."], "values": {"filled_shells": {"Zr 4d": {"electrons_per_atom": 3.2, "centre_eV": -1.96, "lower_mark_eV": -6.1, "upper_mark_eV": -0.4}, "As 4s": {"electrons_per_atom": 1.5, "centre_eV": -11.51, "lower_mark_eV": -12.1, "upper_mark_eV": -10.2}, "As 4p": {"electrons_per_atom": 3.8, "centre_eV": -3.62, "lower_mark_eV": -5.1, "upper_mark_eV": -1.9}, "P 3p": {"electrons_per_atom": 3.7, "centre_eV": -4.04, "lower_mark_eV": -5.3, "upper_mark_eV": -2.7}}, "states_at_the_fermi_level_per_eV_per_atom": 0.47, "mean_states_per_eV_per_atom_in_ranges_from_the_fermi_level": {"−1.5 to 0 eV": 0.94, "−0.3 to 0 eV": 0.62, "0 to 0.3 eV": 0.51, "0 to 1.5 eV": 0.53}, "shares_at_the_fermi_level_percent": {"Zr 4d": 88, "As 4p": 3, "P 3p": 2, "the rest": 7}, "states_at_the_fermi_level_per_eV_per_atom_of_its_element": {"Zr 4d": 0.65, "As 4s": 0.007, "As 4p": 0.075, "P 3p": 0.05}}, "structure": {"cell": {"a": 3.66, "b": 14.045, "c": 8.356}, "sites": [["Zr", "2a", 0, 0, 0], ["Zr", "4d", 0, 0.117, 0.4068], ["Zr", "4d", 0, 0.3218, 0.6165], ["Zr", "4d", 0, 0.3524, 0.2349], ["As", "2a", 0, 0, 0.6699], ["As", "2b", 0, 0.5, 0.7536], ["P", "4d", 0, 0.2454, 0.9198]], "relaxed_in": "r²SCAN", "starting_structure": "a calculated one from the Alexandria database"}, "ground_state": {"method": "r²SCAN", "program": "our DFT code", "energy_above_hull_meV_per_atom": 19, "magnetic_order": "none"}, "notes_on_the_results": {"notes": ["Within 1.5 eV of the Fermi level the density of states, per eV and atom and averaged over about 0.1 eV, is highest (1.18) at −0.70 eV. It stays above half of that from −1.53 to −0.18 eV, which reaches beyond those 1.5 eV. Within 1.5 eV of the Fermi level it is lowest (0.30) at +0.75 eV."]}, "run_times": {"this_property": ["Our DFT code, r²SCAN single point with density of states (11 atoms, 10×10×10 k-mesh, 19×19×19 k-mesh for the density of states): 3.0 min on 16 vCPUs (AMD EPYC)."]}}